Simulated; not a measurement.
{"formula": "Zr2Pt3Au3", "space_group": "R32", "property": "electric field gradients and quadrupole couplings", "method": {"name": "r²SCAN", "program": "dft", "known_error": "These runs use's own PAW data, which differ from the ground state's."}, "notes": ["The gradients are for atoms at rest. Vzz is the tensor's principal value of largest size. A coupling is the size of eQVzz/h, for the isotope's tabulated quadrupole moment Q (Stone, IAEA, INDC(NDS)-0833, 2021).", "Spin–orbit coupling is left out, which can move the gradients at and beside Pt and Au. In our tests it moved some heavy elements' by next to nothing, and Bi's in Bi₂Se₃ by over half.", "We haven't compared a gradient at Pt with measurement, so the known error doesn't cover it."], "caution": "Some of these results are doubtful; see the notes after them.", "structure": {"cell": {"a": 7.702, "c": 8.255}, "sites": [["Zr", "6c", 0, 0, 0.2205], ["Pt", "9d", 0.2941, 0, 0], ["Au", "9e", 0.7476, 0, 0.5]], "relaxed_in": "r²SCAN", "starting_structure": "a calculated one from the Alexandria database"}, "values": {"sites": {"Zr": {"Vzz_1e21_V_per_m2": 4.15, "asymmetry": 0.0, "isotope": "91Zr", "quadrupole_coupling_size_MHz": 17.7, "highest_NQR_line_MHz": 5.3}, "Pt": {"Vzz_1e21_V_per_m2": -23.3, "asymmetry": 0.37}, "Au": {"Vzz_1e21_V_per_m2": -24.4, "asymmetry": 0.8, "Vzz_axis": "towards a neighbouring Pt", "isotope": "197Au", "quadrupole_coupling_size_MHz": 322, "highest_NQR_line_MHz": 177}}}, "ground_state": {"method": "r²SCAN", "program": "dft", "energy_above_hull_meV_per_atom": 60, "magnetic_order": "none"}, "notes_on_the_results": {"notes": ["By Löwdin's projections in the DFT code, Au's d orbitals hold 9.62 electrons, and dxy + dx²−y² − (dxz + dyz)/2 − dz² is +0.05, with z along the axis of Vzz. These counts move charge from anions to cations, so they compare only between sites with like neighbours, and to about 0.03 electron. A positive imbalance makes Vzz more positive, but uneven p orbitals, which aren't counted, often outweigh it.", "The gradient at Pt is what is left of large parts that cancel.", "The gradient at Au is less sure than the known error says. Those of linear gold(I) were 11 to 38% too small, and those of square-planar gold(III) up to 1.9 mm/s off, most of all where the measured one is near zero.", "At Zr and Pt, a coarser mesh of k-points may change the gradient by up to a quarter, or by 0.04 × 10²¹ V/m² where it is small."]}, "run_times": {"this_property": ["r²SCAN single point with electric field gradients (8 atoms, 3,456 k-points): 3.3 min on 4 vCPUs (Intel Xeon).", "r²SCAN single point with electric field gradients on a coarser k-mesh as a check (8 atoms, 1,458 k-points): 2.5 min on 4 vCPUs (Intel Xeon).", "r²SCAN single point (8 atoms, 686 k-points): 48 s on 4 vCPUs (AMD EPYC).", "Together these used 26 vCPU-minutes."]}}